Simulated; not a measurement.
{"formula": "Hf3ZrAl8", "space_group": "R3m", "property": "relaxed structure and formation energy", "method": {"name": "r²SCAN", "program": "dft", "known_error": "On alloys and other crystals with few anions or none in our tests, it missed measured formation enthalpies by 0.05 eV per atom and volumes by 1.5% on average. Its competing phases and elements may have used any of our builds. Put on one zero, their energies agreed within 0.13 meV per atom in nine of ten, but about one magnetic run in fifty ended in another state."}, "notes": ["A learned potential took the relaxation's first steps, and DFT finished it. No distortion of lower symmetry was looked for, except any that an order of spins or orbitals brings, so the crystal may be unstable against one.", "The values with spin–orbit coupling rest on a further run, with no atom moved. All the others leave it out.", "The hull is built from a list of measured and predicted phases of these elements, in the same method. Most of those were relaxed by a learned potential and then loosely by DFT, which in a few left the potential's cell as it was.", "In our tests the cohesive energies of 22 transition metals missed by 0.4 eV per atom on average, and a compound carries its elements' errors in proportion.", "The states at the Fermi level are averaged over about 0.1 eV.", "A label such as Hf1 counts that element's sites, in the structure's order.", "The formation energy is relative to hcp Hf, ω-Zr (lower in r²SCAN than its usual form) and fcc Al."], "values": {"formation_energy_eV_per_atom": -0.531, "energy_above_hull_meV_per_atom": 5, "cohesive_energy_eV_per_atom": 4.99, "band_gap_eV": 0.0, "states_at_fermi_level_per_eV_per_atom": 0.22, "unenhanced_sommerfeld_coefficient_mJ_per_K2_per_mol_of_atoms": 0.52, "density_g_per_cm3": 6.77, "volume_Å3_per_atom": 17.22, "magnetic_order": "none", "formation_energy_with_spin_orbit_eV_per_atom": -0.531, "band_gap_with_spin_orbit_eV": 0.0, "states_at_fermi_level_with_spin_orbit_per_eV_per_atom": 0.23, "dimensions_of_bonding": 3, "is_polar": true, "nearest_neighbours_Å": {"Al–Al": 2.63, "Hf–Al": 3.07, "Zr–Al": 3.09}, "neighbours": {"Hf1": "12 Al (9 at 3.09 and 3 at 3.10 Å), 1 Hf at 3.22 Å and 3 Zr at 3.23 Å", "Hf2": "12 Al (3 at 3.08 and 9 at 3.09 Å) and 4 Hf at 3.22 Å", "Hf3": "12 Al (3 at 3.07 and 9 at 3.09 Å), 3 Hf at 3.22 Å and 1 Zr at 3.24 Å", "Zr": "12 Al at 3.09 Å and 4 Hf (3 at 3.23 and 1 at 3.24 Å)", "Al1": "6 Al (3 at 2.63 and 3 at 2.64 Å), 3 Zr at 3.09 Å and 3 Hf at 3.09 Å [icosahedron]", "Al2": "6 Al at 2.63 Å and 6 Hf at 3.09 Å [icosahedron]", "Al3": "6 Al (4 at 2.63 and 2 at 2.64 Å), 5 Hf (1 at 3.07 and 4 at 3.09 Å) and 1 Zr at 3.09 Å [icosahedron]", "Al4": "6 Al (3 at 2.63 and 3 at 2.64 Å), 4 Hf (1 at 3.08, 2 at 3.09 and 1 at 3.10 Å) and 2 Zr at 3.09 Å [icosahedron]"}, "lowest_mixture_of_other_formulas": [{"formula": "HfAl2", "space_group": "P6_3/mmc", "share_of_atoms": 0.75, "formation_energy_eV_per_atom": -0.512, "structure_is_from": "the Materials Project"}, {"formula": "ZrAl2", "space_group": "P6_3/mmc", "share_of_atoms": 0.25, "formation_energy_eV_per_atom": -0.607, "structure_is_from": "the Materials Project"}], "energy_above_that_mixture_meV_per_atom": 5}, "structure": {"cell": {"a": 5.269, "c": 25.788}, "sites": [["Hf", "3a", 0, 0, 0], ["Hf", "3a", 0, 0, 0.1249], ["Hf", "3a", 0, 0, 0.4993], ["Zr", "3a", 0, 0, 0.625], ["Al", "3a", 0, 0, 0.3124], ["Al", "3a", 0, 0, 0.8123], ["Al", "9b", 0.1665, 0.8335, 0.3958], ["Al", "9b", 0.1667, 0.8333, 0.8954]], "relaxed_in": "r²SCAN", "before_relaxation": {"source": "a calculated one from the Alexandria database", "space_group": "R3m", "cell": {"a": 5.292, "c": 25.894}, "sites": [["Hf", "3a", 0, 0, 0], ["Hf", "3a", 0, 0, 0.1246], ["Hf", "3a", 0, 0, 0.4993], ["Zr", "3a", 0, 0, 0.6248], ["Al", "3a", 0, 0, 0.3122], ["Al", "3a", 0, 0, 0.8121], ["Al", "9b", 0.1665, 0.8335, 0.3956], ["Al", "9b", 0.1667, 0.8333, 0.8953]]}}, "notes_on_the_results": {"notes": ["Another structure of this formula, one from Alexandria in space group P3m1, lies 4 meV per atom below the crystal, which counts as a tie, and has nearly the same volume.", "No lower state came from starting with parallel or opposed spins.", "It has no gap, as the valence and conduction bands overlap, by at least 0.54 eV.", "With spin–orbit coupling it has no gap, as the valence and conduction bands overlap by at least 0.51 eV. Without it there is none, as they overlap by at least 0.54 eV. The two overlaps come from different k-points, so a change in them needn't all be the coupling's."]}, "run_times": {"relaxation_and_ground_state": ["The learned potential PET-MAD, first guess at the structure, which DFT may not use (12 atoms): 16 s on 4 vCPUs (AMD EPYC).", "r²SCAN single point, 7 runs (12 atoms): from 12 s (49 k-points, spin-polarised) to 26 s (500 k-points) on 4 vCPUs (AMD EPYC), summing to 2.2 min.", "r²SCAN single point, 3 runs (24 atoms, spin-polarised, light settings): from 19 s (98 k-points) to 31 s (100 k-points) on 16 vCPUs (AMD EPYC), summing to 78 s.", "r²SCAN relaxation (12 atoms, 196 k-points, 6 steps): 11 s on 16 vCPUs (AMD EPYC).", "r²SCAN single point with band energies, 2 runs (12 atoms, 256 k-points): 15 s (bands at 150 k-points) and 20 s (bands at 398 k-points) on 16 vCPUs (AMD EPYC).", "r²SCAN single point with band energies, 2 runs (12 atoms, 256 k-points): 21 s (bands at 15 k-points) and 24 s (bands at 48 k-points) on 4 vCPUs (AMD EPYC).", "r²SCAN single point with density of states (12 atoms, 108 k-points, 864-point k-mesh for the density of states): 11 s on 16 vCPUs (AMD EPYC).", "r²SCAN+SOC single point with density of states (12 atoms, 108 k-points, 864-point k-mesh for the density of states): 29 s on 16 vCPUs (AMD EPYC).", "r²SCAN+SOC single point with band energies (12 atoms, 108 k-points, bands at 11 k-points): 15 s on 16 vCPUs (AMD EPYC).", "Together these used 61 vCPU-minutes."]}}